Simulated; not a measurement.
{"layers_of": "F", "formula": "F", "series": "Only the coverage changes.", "face": "RuAl(100)", "about": "Part of a network of reactions for the thermal atomic layer deposition of RuAl on itself. The slab was cut from the crystal at rev-vdW-DF2's lattice (a = 2.993 Å), and is 8.8 Å thick, with its lowest 57% of atoms held and Al outermost. In rev-vdW-DF2 it had the lowest surface energy of 8 endings of 5 low-index faces that aren't polar, each in its smallest cell, at chemical potentials midway between those of the film's equilibria with its two neighbouring solids. In rev-vdW-DF2's tests of this slab with Cl, CO and an adatom, a finer k-mesh than the energies' moved an energy of adsorption by up to 0.02 eV (0.9%), a wider cell (where the site was the same) by 0.02 eV (0.9%), and more held layers by 0.02 eV (1.2%), where the percentages are of those energies' mean size.", "method": "Plane-wave PAW DFT in our DFT code. rev-vdW-DF2 made the structures and vibrations, from starts that learned potentials proposed, and r²SCAN+rVV10, optB88-vdW and RPBE are single points on those structures. optB88-vdW is close kin to rev-vdW-DF2, so their agreement shows little. RPBE has no dispersion, so it binds large fragments too weakly, to the slab and to each other. A star marks what is adsorbed. Energies are electronic, with no zero-point energy unless they say so. PET-MAD ran with D3 dispersion. The slab is Al48Ru36, with its lowest 48 atoms held, in a cell of 1.07 nm² by 25 Å, with a dipole correction. Its k-mesh is 2×2 shifted for structures and 3×3 for energies, which are extrapolated from a Gaussian smearing of 0.2 eV. Each energy had a search for lower electronic states. rev-vdW-DF2's also tested for a magnet, and the other methods have spin only where it found one. Each layer is the lowest that was found with every copy whole and touching the slab, and with no atom of the slab over about 1.8 Å from its site. It has to repeat with the cell, so an order that doesn't fit is missed. Copies may not come within bonding distance, of about 1.25 single bonds, except by metal, Si or B atoms, or as bare P. Nothing here tests a layer against breaking up, or against a compound of the film.", "known_errors": ["Against 9 binding energies of H, O and small molecules on Ru, Rh and Ir, derived from measurements, the mean absolute error was 0.33 eV (29% of the mean size) in rev-vdW-DF2, 0.49 (43%) in r²SCAN+rVV10, 0.33 (29%) in optB88-vdW and 0.29 (25%) in RPBE. In rev-vdW-DF2, all of them were too strong. RPBE's error is mostly that of NH₃ and two alkanes, which it binds too weakly or not at all. In rev-vdW-DF2, 7 differences between them of over 0.2 eV (0.61 on average) were 25% off, and 100% had the right sign. So rev-vdW-DF2 missed our pass mark (0.2 eV and 25%, with differences under 50% off and 85% right in sign). Trends between faces are barely tested. No measured case had a halogen, a precursor or a large ligand, or was on Mo or a compound.", "Against the 7 densest layers seen in vacuum on Ru and Rh, the mean absolute error was 0.10 of a layer (17% of the mean size) in rev-vdW-DF2, 0.14 (23%) in r²SCAN+rVV10, 0.10 (17%) in optB88-vdW and 0.08 (14%) in RPBE. Ours end where one more molecule binds by under 30 kT, partly at assumed temperatures, and Cl's and Br's were 56% and 31% too dense in rev-vdW-DF2, though slow sticking may limit the measured ones. Against 2 measured falls of binding with coverage on Ru, the mean absolute error was 0.18 eV (41% of the mean size) in rev-vdW-DF2, 0.15 (34%) in r²SCAN+rVV10, 0.18 (40%) in optB88-vdW and 0.07 (16%) in RPBE. So rev-vdW-DF2 met our pass mark (20% in the layers, and 0.2 eV and 50% in the falls). No measured case was of a large ligand, or on Mo or a compound.", "For 42 random fragments and faces, a search twice as long from another seed differed by 0.010 eV a copy on average over 216 counts (4% of their mean change with coverage), and 0.24 at worst, where no atom of the slab had moved by over 0.8 Å. Where one had, it was 0.037 eV a copy on average over 69 counts (11% of their mean change with coverage), and 0.23 at worst.", "In 54 random cases with no spin in the narrower cells, VASP's r²SCAN+rVV10 gave the changes in a copy's mean energy with coverage within 0.011 eV of this program's on average (2.4% of their mean size), and 0.05 eV at worst."], "search": "At each count the learned potential PET-MAD began 64 to 112 relaxations, of ordered and random arrangements and of changes to the lowest. Another learned potential also ranked the lowest, with short anneals. DFT relaxed up to 4 of each count, and a lower one may exist.", "reaction": "½ F2(g) → F*", "how_to_read": "A further copy's energy is the mean for those added since the row before. Structures have z from the clean slab's highest atom. Only the last listed copy vibrates, with everything else still, and it needn't be a typical one.", "clean_face_in_rev-vdW-DF2": {"sides_Å": [[10.79, 0.0], [-4.15, 9.96]], "repeats_of_its_smallest_cell": 12, "work_function_eV": 3.36, "highest_atoms_Å": "Ru 2.91 7.06 -1.26; Ru 5.40 5.40 -1.26; Ru 7.89 3.74 -1.26; Ru -1.25 6.23 -1.26; Ru 1.25 4.57 -1.26; Ru 3.74 2.91 -1.26; Ru 6.23 1.25 -1.26; Ru 4.57 9.55 -1.26; Ru -0.42 2.08 -1.26; Ru 2.08 0.42 -1.26; Ru 0.42 8.72 -1.26; Ru 7.06 7.89 -1.26; Al 2.49 9.13 0.00; Al 4.98 7.47 0.00; Al 7.47 5.81 0.00; Al -1.66 8.30 0.00; Al 0.83 6.64 0.00; Al 3.32 4.98 0.00; Al 5.81 3.32 0.00; Al 8.30 1.66 0.00; Al -0.83 4.15 0.00; Al 1.66 2.49 0.00; Al 4.15 0.83 0.00; Al 0.00 0.00 0.00"}, "layers": [{"copies": 1, "per_nm²": 0.9, "each_further_copy_eV": {"rev-vdW-DF2": -4.75, "r²SCAN+rVV10": -4.86, "optB88-vdW": -4.85, "RPBE": -4.57, "range": "0.29 eV, 6% of their mean size (0.11 eV without RPBE)", "signs": "agree"}, "in_rev-vdW-DF2": {"copies_by_their_bonds": {"F to 1 Al": 1}, "bonds_to_the_slab_Å": {"F–Al": "1.71"}, "mean_bader_charge_e": -0.92, "work_function_eV": 3.94, "largest_move_of_a_slab_atom_Å": 0.24, "the_last_copy's_wavenumbers_cm-1": "105 106 540", "structure_Å": "F 5.80 3.32 1.94"}}, {"copies": 6, "per_nm²": 5.6, "each_further_copy_eV": {"rev-vdW-DF2": -4.45, "r²SCAN+rVV10": -4.58, "optB88-vdW": -4.54, "RPBE": -4.2, "range": "0.38 eV, 9% of their mean size (0.13 eV without RPBE)", "signs": "agree"}, "mean_of_all_copies_eV": {"rev-vdW-DF2": -4.5, "r²SCAN+rVV10": -4.62, "optB88-vdW": -4.59, "RPBE": -4.26}, "in_rev-vdW-DF2": {"copies_by_their_bonds": {"F to 2 Al": 4, "F to 1 Al": 2}, "bonds_to_the_slab_Å": {"F–Al": "1.70 to 1.92"}, "to_the_nearest_other_copy_Å": "2.99 to 4.53", "mean_bader_charge_e": -0.93, "work_function_eV": 5.38, "largest_move_of_a_slab_atom_Å": 0.3, "the_last_copy_is_bonded": "F to 1 Al", "the_last_copy's_wavenumbers_cm-1": "98 102 562", "structure_Å": "F 0.42 3.32 1.41; F 2.07 5.81 1.42; F 3.74 8.30 1.41; F 9.55 0.83 1.42; F 5.81 3.32 1.99; F -1.66 8.30 1.99"}}, {"copies": 10, "per_nm²": 9.3, "each_further_copy_eV": {"rev-vdW-DF2": -4.16, "r²SCAN+rVV10": -4.33, "optB88-vdW": -4.28, "RPBE": -3.87, "range": "0.46 eV, 11% of their mean size (0.17 eV without RPBE)", "signs": "agree"}, "mean_of_all_copies_eV": {"rev-vdW-DF2": -4.36, "r²SCAN+rVV10": -4.51, "optB88-vdW": -4.47, "RPBE": -4.1}, "in_rev-vdW-DF2": {"copies_by_their_bonds": {"F to 2 Al": 6, "F to 1 Al": 4}, "bonds_to_the_slab_Å": {"F–Al": "1.68 to 1.92"}, "to_the_nearest_other_copy_Å": "2.61 to 3.10", "mean_bader_charge_e": -0.9, "work_function_eV": 6.53, "largest_move_of_a_slab_atom_Å": 0.67, "the_last_copy_is_bonded": "F to 2 Al", "the_last_copy's_wavenumbers_cm-1": "197 292 456", "structure_Å": "F 8.72 4.88 1.49; F 2.63 9.33 1.87; F 4.56 4.25 1.49; F 1.79 2.70 1.87; F 6.13 6.61 1.49; F 6.49 9.76 1.87; F 4.69 1.64 1.56; F 7.15 2.52 1.49; F 0.70 6.43 1.87; F -2.20 7.49 1.56"}}, {"copies": 12, "per_nm²": 11.2, "mean_of_all_copies_eV": {"rev-vdW-DF2": -4.31, "r²SCAN+rVV10": -4.46, "optB88-vdW": -4.41, "RPBE": -4.03}, "in_rev-vdW-DF2": {"copies_by_their_bonds": {"F to 2 Al": 9, "F to 1 Al": 3}, "bonds_to_the_slab_Å": {"F–Al": "1.68 to 1.95"}, "to_the_nearest_other_copy_Å": "2.48 to 3.11", "mean_bader_charge_e": -0.91, "work_function_eV": 6.3, "largest_move_of_a_slab_atom_Å": 0.87, "the_last_copy_is_bonded": "F to 2 Al", "the_last_copy's_wavenumbers_cm-1": "150 280 386", "structure_Å": "F 0.27 5.64 1.54; F -1.60 8.18 1.81; F 3.29 4.97 1.77; F 3.05 1.58 1.55; F 8.62 5.23 1.60; F 0.70 3.14 1.58; F 6.05 6.83 1.60; F 8.98 2.71 1.52; F 10.70 0.13 1.77; F 6.30 4.18 1.52; F 5.42 -0.02 1.55; F 3.66 8.35 1.54"}}, {"copies": 14, "per_nm²": 13.0, "mean_of_all_copies_eV": {"rev-vdW-DF2": -4.24, "r²SCAN+rVV10": -4.4, "optB88-vdW": -4.35, "RPBE": -3.94}, "in_rev-vdW-DF2": {"copies_by_their_bonds": {"F to 2 Al": 10, "F to 1 Al": 4}, "bonds_to_the_slab_Å": {"F–Al": "1.68 to 1.91"}, "to_the_nearest_other_copy_Å": "2.48 to 3.09", "mean_bader_charge_e": -0.89, "work_function_eV": 6.66, "largest_move_of_a_slab_atom_Å": 0.92, "the_last_copy_is_bonded": "F to 2 Al", "the_last_copy's_wavenumbers_cm-1": "233 362 429", "structure_Å": "F 3.98 8.14 1.55; F 9.01 2.72 1.58; F 5.97 3.22 1.74; F 10.63 0.10 1.74; F 1.54 7.70 1.58; F 2.91 1.66 1.52; F 0.66 3.15 1.55; F 0.12 5.57 1.58; F 3.16 5.08 1.74; F -1.51 8.19 1.74; F 8.46 5.14 1.56; F 6.22 6.64 1.52; F 5.14 0.16 1.56; F 7.59 0.59 1.58"}}, {"copies": 16, "per_nm²": 14.9, "mean_of_all_copies_eV": {"rev-vdW-DF2": -4.16, "r²SCAN+rVV10": -4.34, "optB88-vdW": -4.27, "RPBE": -3.82}, "in_rev-vdW-DF2": {"copies_by_their_bonds": {"F to 2 Al": 15, "F to 1 Al": 1}, "bonds_to_the_slab_Å": {"F–Al": "1.68 to 1.92"}, "to_the_nearest_other_copy_Å": "2.41 to 3.02", "mean_bader_charge_e": -0.9, "work_function_eV": 6.12, "largest_move_of_a_slab_atom_Å": 0.91, "the_last_copy_is_bonded": "F to 2 Al", "the_last_copy's_wavenumbers_cm-1": "196 401 448", "structure_Å": "F 1.73 7.70 1.70; F 0.20 5.41 1.70; F 4.06 8.50 1.35; F 0.36 2.94 1.35; F 5.76 3.35 1.76; F 2.80 1.46 1.47; F 6.38 6.81 1.47; F 8.46 5.33 1.61; F 4.97 0.10 1.61; F -0.83 7.75 1.52; F 8.75 2.92 1.67; F 7.31 0.76 1.67; F 9.82 0.65 1.37; F 2.61 3.98 1.46; F -2.95 9.16 1.35; F 3.97 6.02 1.46"}}, {"copies": 18, "per_nm²": 16.7, "mean_of_all_copies_eV": {"rev-vdW-DF2": -4.08, "r²SCAN+rVV10": -4.28, "optB88-vdW": -4.2, "RPBE": -3.71}, "in_rev-vdW-DF2": {"copies_by_their_bonds": {"F to 2 Al": 17, "F to 2 Al and 2 Ru": 1}, "bonds_to_the_slab_Å": {"F–Al": "1.75 to 1.95", "F–Ru": "2.31"}, "to_the_nearest_other_copy_Å": "2.46 to 2.54", "mean_bader_charge_e": -0.9, "work_function_eV": 6.17, "largest_move_of_a_slab_atom_Å": 0.74, "the_last_copy_is_bonded": "F to 2 Al", "the_last_copy's_wavenumbers_cm-1": "244 324 505", "structure_Å": "F 4.16 8.31 1.56; F 4.98 2.08 1.34; F 1.67 8.37 1.65; F 8.68 2.70 1.65; F -0.57 9.94 1.60; F 6.38 4.17 1.60; F -0.59 7.36 1.63; F -2.04 5.18 1.63; F 1.27 1.45 1.65; F 4.14 5.74 1.65; F 1.65 5.80 1.56; F 0.26 3.72 1.56; F 6.40 6.76 1.63; F -2.95 8.93 1.63; F 2.79 3.54 1.42; F -2.49 7.06 0.09; F 7.17 0.62 1.42; F 9.70 0.43 1.56"}}, {"copies": 22, "per_nm²": 20.5, "mean_of_all_copies_eV": {"rev-vdW-DF2": -3.89, "r²SCAN+rVV10": -4.13, "optB88-vdW": -4.01, "RPBE": -3.47}, "in_rev-vdW-DF2": {"copies_by_their_bonds": {"F to 2 Al": 17, "F to 2 Al and 2 Ru": 4, "F to 2 Al and 1 Ru": 1}, "bonds_to_the_slab_Å": {"F–Al": "1.76 to 1.97", "F–Ru": "2.25 to 2.36"}, "to_the_nearest_other_copy_Å": "2.42 to 2.50", "mean_bader_charge_e": -0.89, "work_function_eV": 6.13, "moment_of_the_cell_μB": 0.96, "largest_move_of_a_slab_atom_Å": 0.97, "the_last_copy_is_bonded": "F to 2 Al", "the_last_copy's_wavenumbers_cm-1": "274 390 422", "structure_Å": "F -2.13 5.28 1.72; F -1.07 3.09 1.78; F 3.95 5.84 1.72; F -2.62 7.14 0.21; F 1.10 1.58 1.72; F 1.72 9.79 1.92; F 3.98 8.34 1.82; F -0.80 9.90 1.92; F 4.59 3.96 0.26; F 3.09 1.71 0.25; F 6.33 4.40 1.92; F 9.60 0.59 1.82; F 7.39 2.12 1.92; F -3.05 9.03 1.73; F 6.26 6.81 1.73; F 4.93 2.11 1.80; F 5.83 8.70 0.21; F 7.63 0.31 0.28; F 1.72 7.27 1.78; F -0.71 7.40 1.72; F 2.40 3.79 1.53; F 0.33 5.18 1.41"}}, {"copies": 23, "per_nm²": 21.4, "mean_of_all_copies_eV": {"rev-vdW-DF2": -3.81, "r²SCAN+rVV10": -4.06, "optB88-vdW": -3.93, "RPBE": -3.38}, "in_rev-vdW-DF2": {"copies_by_their_bonds": {"F to 2 Al": 18, "F to 2 Al and 2 Ru": 4, "F to 2 Al and 1 Ru": 1}, "bonds_to_the_slab_Å": {"F–Al": "1.74 to 1.95", "F–Ru": "2.23 to 2.39"}, "to_the_nearest_other_copy_Å": "2.31 to 2.48", "copies_under_a_slab_atom": 2, "mean_bader_charge_e": -0.89, "work_function_eV": 6.11, "moment_of_the_cell_μB": 1.41, "largest_move_of_a_slab_atom_Å": 1.19, "the_last_copy_is_bonded": "F to 2 Al", "the_last_copy's_wavenumbers_cm-1": "261 385 476", "structure_Å": "F 6.22 6.84 1.82; F 2.38 3.83 1.40; F 1.74 7.29 1.75; F 6.31 4.39 2.00; F 0.27 5.30 1.59; F 5.83 8.68 0.24; F 5.00 2.10 2.00; F 3.30 1.69 0.48; F 1.79 9.75 2.02; F 0.24 3.46 0.18; F 7.64 0.29 0.27; F -2.25 5.42 2.01; F -2.63 7.14 0.28; F -0.71 7.44 1.75; F 9.62 0.61 1.77; F -3.07 9.05 1.79; F 1.08 1.59 1.62; F 7.35 2.05 1.97; F -0.77 9.85 2.08; F 9.54 3.07 1.96; F 3.99 8.35 1.82; F 4.61 3.92 0.32; F 3.92 5.85 1.70"}}, {"copies": 24, "per_nm²": 22.3, "mean_of_all_copies_eV": {"rev-vdW-DF2": -3.71, "r²SCAN+rVV10": -3.97, "optB88-vdW": -3.85, "RPBE": -3.28}, "in_rev-vdW-DF2": {"copies_by_their_bonds": {"F to 2 Al": 20, "F to 2 Al and 1 Ru": 2, "F to 2 Al and 2 Ru": 2}, "bonds_to_the_slab_Å": {"F–Al": "1.75 to 1.88", "F–Ru": "2.28 to 2.36"}, "to_the_nearest_other_copy_Å": "2.22 to 2.53", "copies_under_a_slab_atom": 2, "mean_bader_charge_e": -0.9, "work_function_eV": 5.92, "moment_of_the_cell_μB": 0.67, "largest_move_of_a_slab_atom_Å": 1.19, "the_last_copy_is_bonded": "F to 2 Al", "the_last_copy's_wavenumbers_cm-1": "227 287 479", "structure_Å": "F 1.48 10.28 1.74; F 7.20 2.08 1.76; F -1.65 5.01 1.77; F -0.62 7.13 1.74; F 6.08 6.43 0.35; F -2.78 9.32 2.20; F 2.78 1.47 2.20; F 4.71 4.36 0.35; F 1.65 5.78 1.76; F 3.60 8.71 1.77; F 9.31 0.51 1.73; F 0.62 3.66 1.74; F 6.62 4.58 1.99; F -2.97 6.91 2.02; F -0.69 9.45 0.88; F 4.93 2.57 2.02; F 7.47 0.41 -0.06; F 9.39 2.73 1.86; F 0.00 5.40 -0.06; F 1.40 8.06 1.86; F 2.97 3.88 2.02; F 4.17 6.21 1.99; F 5.86 8.22 2.02; F 0.69 1.34 0.88"}}], "denser_layers": "With 25 copies PET-MAD's relaxations left no such layer: one of the slab's atoms left its site (32 starts). DFT didn't try that count. So the last row is where the search ended, and a real layer may saturate before or after it.", "whether_the_methods_agree_on_further_copies": {"margin_eV": 0.05, "on_each_member's_sign": {"agree": 3, "disagree": 0}, "on_each_pair's_order": {"agree": 3, "disagree": 0}}, "doubts": ["Some of these results are doubtful; see the notes after them."], "notes_on_the_results": {"doubts": ["The layer of 24 has a moment in r²SCAN+rVV10 that differs from rev-vdW-DF2's by over 2 μB, so that energy may include the slab's own magnetism.", "With 12, 14, 16, 22, 23, 24 in the cell, atoms of the slab move by up to 1.2 Å, which the listed structures don't show. So those energies include a lifting of atoms or a rebuilding of the face, which wasn't searched for itself. They can lie several eV a cell above the lowest, so no further copy's energy is listed between such a row and the next."]}, "run_times": ["a search for a fragment's layers with the learned potential PET-MAD (109 atoms): 2,915 s on 16 vCPUs (AMD EPYC).", "anneals by molecular dynamics, and relaxations with a learned potential, and not DFT, 10 runs (85 to 108 atoms): 97 to 142 s each on one shared H100.", "relaxations with a learned potential, and not DFT, 10 runs (85 to 108 atoms): 1 to 2 s each on one shared H100.", "rev-vdW-DF2 relaxation of a slab in our DFT code, 39 runs (84 to 108 atoms): 28 to 181 s each on 16 vCPUs (AMD EPYC).", "rev-vdW-DF2 single point on a slab in our DFT code, with a search for lower electronic states, 12 runs (84 to 108 atoms): 19 to 984 s each on 16 vCPUs (AMD EPYC).", "r²SCAN+rVV10 single point on a slab in our DFT code, with a search for lower electronic states, 8 runs (84 to 102 atoms): 89 to 194 s each on 16 vCPUs (AMD EPYC, Intel Xeon).", "optB88-vdW single point on a slab in our DFT code, with a search for lower electronic states, 8 runs (84 to 102 atoms): 42 to 127 s each on 16 vCPUs (AMD EPYC, Intel Xeon).", "RPBE single point on a slab in our DFT code, with a search for lower electronic states, 8 runs (84 to 102 atoms): 21 to 55 s each on 16 vCPUs (AMD EPYC).", "rev-vdW-DF2 force constants of an adsorbate by finite differences in our DFT code, 10 runs (85 to 108 atoms): 97 to 136 s each on 16 vCPUs (AMD EPYC).", "r²SCAN+rVV10 single point on a slab in our DFT code, with a search for lower electronic states, 3 runs (106 to 108 atoms): 459 to 501 s each on 32 vCPUs (AMD EPYC).", "optB88-vdW single point on a slab in our DFT code, with a search for lower electronic states, 3 runs (106 to 108 atoms): 174 to 683 s each on 32 vCPUs (AMD EPYC, Intel Xeon).", "RPBE single point on a slab in our DFT code, with a search for lower electronic states, 3 runs (106 to 108 atoms): 123 to 206 s each on 32 vCPUs (AMD EPYC)."]}